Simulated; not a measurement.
{"formula": "SrLaAgTe3", "space_group": "C2/m", "property": "effective masses", "method": {"name": "r²SCAN+rVV10 without spin–orbit coupling or phonons, as the bare bands' conductivity masses, averaged over each edge's carriers at 300 K", "program": "The DFT code and BoltzTraP2 26.3.1", "known_error": "In our tests against HSE06 with spin–orbit coupling, r²SCAN's mean masses were 8% off for the electrons of 12 semiconductors and 13% off for the holes of nine, which were mostly too light."}, "notes": ["A carrier's mass is the harmonic mean over directions.", "The distance to the next band is the least at one k-point, among the states within 0.1 eV of the edge.", "Spin–orbit coupling on its heavy atoms can change the masses markedly.", "Coordinates of k are in the reciprocal axes of the conventional cell.", "The remaining notes are on the crystal's structure and ground state.", "r²SCAN+rVV10 puts Cu's and Ag's filled d levels too high, so such a compound's gap is typically 0.6 to 1.1 eV too narrow, and can close.", "With spin–orbit coupling a gap in r²SCAN+rVV10 is usually too narrow, so it needn't be nearer the real one than the gap without."], "structure": {"cell": {"a": 20.194, "b": 4.503, "c": 9.071, "beta": 103.37}, "sites": [["Ag", "4i", 0.0376, 0, 0.711], ["Sr", "4i", 0.3757, 0, 0.9316], ["La", "4i", 0.3363, 0, 0.4093], ["Te", "2a", 0, 0, 0], ["Te", "2d", 0, 0.5, 0.5], ["Te", "4i", 0.1716, 0, 0.3461], ["Te", "4i", 0.1802, 0, 0.8455]], "relaxed_in": "r²SCAN+rVV10", "starting_structure": "a calculated one from the Open Quantum Materials Database"}, "values": {"electron_mass_mₑ": 0.4, "electron_masses_by_direction_mₑ": {"along c": 0.28, "along b": 0.34, "normal to the bc plane": 1.0}, "electron_density_of_states_mass_mₑ": 0.44, "effective_density_of_conduction_states_at_300_K_per_cm3": 7.4e+18, "conduction_bottom_at": "zone-boundary point k = (1, 0, 0)", "distance_to_the_next_conduction_band_eV": 0.51, "hole_mass_mₑ": 0.52, "hole_masses_by_direction_mₑ": {"along b": 0.22, "along c": 0.83, "normal to the bc plane": 8.5}, "hole_density_of_states_mass_mₑ": 0.9, "effective_density_of_valence_states_at_300_K_per_cm3": 2.2e+19, "valence_top_at": "Γ", "distance_to_the_next_valence_band_eV": 0.13}, "ground_state": {"method": "r²SCAN+rVV10", "program": "dft", "energy_above_hull_meV_per_atom": 62, "magnetic_order": "none"}, "run_times": {"this_property": ["r²SCAN+rVV10 single point with band energies, 6 runs (12 atoms, 60 k-points): from 14 s (bands at 255 k-points) to 44 s (bands at 320 k-points) on 16 vCPUs, summing to 2.7 min.", "BoltzTraP2, band interpolation and Boltzmann transport (12 atoms, 5 bands, 629 irreducible k-points): 29 s on 4 vCPUs (AMD EPYC).", "Together these used 45 vCPU-minutes."]}}